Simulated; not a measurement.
{"formula": "BaYAgSe3", "space_group": "Cmcm", "property": "doping limits", "method": {"name": "r²SCAN+rVV10 supercells of the charged native defects, at one k-point, corrected for their size, and set against HSE06's band edges", "program": "VASP 6.6.1, with our DFT code for the band edges and the permittivity, and pydefect 0.10.1 for the correction", "known_error": "Where two crystals' limits differed by 0.75 eV or more, the one with the lower value had reached the higher measured carrier density in 26 of 26 p-type pairs, mostly against three oxides, and 36 of 47 n-type ones, and in wide gaps the limits can be too hopeful by 0.7 eV or more."}, "notes": ["The limits are from vacancies of Ag, Ba, Y and Se; interstitial Ag, Ba, Y and Se; the antisites Se on Ag, Se on Ba, Se on Y, Ag on Se, Ba on Se, Ba on Ag, Y on Se, Y on Ag, Y on Ba, Ag on Ba, Ag on Y and Ba on Y. Net charges are in brackets, with any spin. With its electrons paired, each is taken at its usual charges, or, if it has none, at growing charges of both signs, up to one that is too great for it, and beyond 4 only as far as its ions' full charges lead. Unpaired electrons are tried where one of those states has a level for them. A listed state needn't be the defect's stable one anywhere in the gap, and at a high charge may include carriers that the host traps beside it. The supercell has 48 atoms, and its images lie 9.5 Å apart. There, at one mean-value k-point, away from Γ, VASP relaxed 119 defect structures with PBEsol, and then, with r²SCAN+rVV10, each defect's best at each charge that it held. A relaxation stops, often at its first step in the second functional, once it is predicted to gain under 4 meV more in the first or 8 meV in the second, and that gain is counted. One that runs out of steps may have up to 50 meV left. The size correction (after Kumagai and Oba) uses a static permittivity of 12.8 to 16.5 by axis.", "A limit is the Fermi level at which the first of these native defects costs nothing, and says nothing of whether a dopant dissolves or is shallow.", "The remaining notes are on the crystal's structure and ground state.", "r²SCAN+rVV10 puts Cu's and Ag's filled d levels too high, so such a compound's gap is typically 0.6 to 1.1 eV too narrow, and can close."], "structure": {"cell": {"a": 4.253, "b": 14.098, "c": 10.678}, "sites": [["Ag", "4c", 0, 0.4682, 0.25], ["Ba", "4c", 0, 0.7503, 0.25], ["Y", "4a", 0, 0, 0], ["Se", "4c", 0, 0.0787, 0.25], ["Se", "8f", 0, 0.3629, 0.0494]], "relaxed_in": "r²SCAN+rVV10", "starting_structure": "a measured one from the Crystallography Open Database"}, "values": {"host_band_gap_eV": 2.07, "p_type_limit_above_valence_band_eV": -0.43, "n_type_limit_below_conduction_band_eV": 0.82, "growth_for_these_limits": "the best for each doping"}, "ground_state": {"method": "r²SCAN+rVV10", "program": "our DFT code", "energy_above_hull_meV_per_atom": 0, "magnetic_order": "none"}, "notes_on_the_results": {"notes": ["Aligned by the mean electrostatic potential, HSE06's valence-band top lies 0.32 eV below r²SCAN+rVV10's, and its conduction-band bottom 0.15 eV above r²SCAN+rVV10's, whose gap is 1.60 eV with the supercell's settings. The chemical potentials are bounded by the crystal's competing phases, calculated in our DFT code with r²SCAN+rVV10 at 0 K. Any lower form of its own formula is ignored.", "p-type limit: −0.43 eV, counted from the valence-band top into the gap, and so inside the band. Only with the Fermi level there would interstitial Ag (+) cost nothing. This is in the growth that favours p-type doping most, with chemical potentials, counted from the elements at 0 K, of −0.30 eV for Ag, −4.65 eV for Ba, −5.53 eV for Y and −0.14 eV for Se, in equilibrium with solid BaSe from the Materials Project, solid BaY₂Se₄ from the Materials Project and solid BaSe₃ from the Materials Project.", "In that growth, with the Fermi level at the valence-band top, the formation energies, in the order in which the donors would pin it, are 0.43 eV for interstitial Ag (+), 1.93 eV for Se on Ag (3+), 1.38 eV for Y on Ag (2+), 1.61 eV for the Se vacancy (2+), 1.62 eV for Se on Ag (2+, spin 1/2), 1.08 eV for Y on Ba (+), 4.41 eV for Ba on Se (4+), 2.25 eV for Se on Ba (2+), 3.44 eV for interstitial Y (3+), 6.60 eV for Y on Se (5+), 1.33 eV for Se on Y (+), 1.34 eV for Se on Ag (+), 4.57 eV for Ba on Se (3+, spin 1/2), 6.30 eV for Y on Se (4+, spin 1/2), 3.71 eV for interstitial Ba (2+), 5.60 eV for Y on Se (3+), 2.14 eV for Se on Ba (+, spin 1/2), 2.28 eV for the Se vacancy (+, spin 1/2), 4.72 eV for interstitial Y (2+, spin 1/2), 2.38 eV for Ag on Se (+), 5.01 eV for Ba on Se (2+), 6.59 eV for Y on Se (2+, spin 1/2), 3.61 eV for Ba on Ag (+) and 8.15 eV for Y on Se (+, spin 1). Where a defect costs more at a greater charge, by these energies it never takes that charge with the Fermi level in the gap. Interstitial Ag (+) has 4 Se at 2.51 to 2.72 Å and 1 Y at 3.03 Å.", "n-type limit: 0.82 eV, counted from the conduction-band bottom into the gap. With the Fermi level there, the Ag vacancy (−) costs nothing. This is in the growth that favours n-type doping most, with chemical potentials, counted from the elements at 0 K, of 0.00 eV for Ag, −4.05 eV for Ba, −4.62 eV for Y and −0.74 eV for Se, in equilibrium with elemental Ag, solid BaSe from the Materials Project and solid BaY₂Se₄ from the Materials Project.", "In that growth, with the Fermi level at the conduction-band bottom, the formation energies, in the order in which the acceptors would pin it, are −0.82 eV for the Ag vacancy (−), −0.89 eV for the Ba vacancy (2−), −0.81 eV for Ag on Y (2−), −1.03 eV for the Y vacancy (3−), −0.31 eV for Ba on Y (−), 0.31 eV for Se on Ba (4−), 0.17 eV for the Y vacancy (2−, spin 1/2), 0.35 eV for Se on Y (3−), 0.45 eV for Se on Ba (3−, spin 1/2), 1.22 eV for Se on Y (4−, spin 1/2), 0.31 eV for Ag on Ba (−), 1.78 eV for Se on Y (5−), 0.81 eV for Se on Ba (2−), 1.29 eV for Se on Y (2−, spin 1/2), 0.65 eV for Ag on Y (−, spin 1/2), 2.55 eV for interstitial Se (2−), 4.67 eV for Ag on Se (3−), 4.18 eV for Ag on Se (2−, spin 1/2), 2.11 eV for Se on Y (−), 2.21 eV for Se on Ba (−, spin 1/2), 2.61 eV for interstitial Se (−, spin 1/2), 3.47 eV for Ag on Se (−) and 9.49 eV for Y on Se (−). Where a defect costs more at a greater charge, by these energies it never takes that charge with the Fermi level in the gap. Around the Ag vacancy (−), its 4 nearest Se (at first 2.61 to 2.64 Å away) move about 0.1 Å inwards.", "Se on Ba (4+), Se on Ba (3+), Se on Y (3+), Se on Y (2+), Ag on Se (3+) and Ag on Se (2+) are left out, since each doesn't hold that charge here, and takes electrons from the valence band or from distant atoms. The Se vacancy (2−), the Se vacancy (−), Ba on Se (2−), Ba on Se (−), Y on Se (3−) and Y on Se (2−) are left out, since each doesn't hold that charge here, and gives electrons to the conduction band or to distant atoms. Whether a defect holds a charge was tested only in PBEsol or r²SCAN, so a state that is left out might be held with the Fermi level between r²SCAN's band edge and HSE06's. The p-type limit lies beyond r²SCAN's own band edge, so such a state could pin the Fermi level sooner. A hole or an electron in a wide orbital that is made of a band's own states is taken to move with that band's edge from r²SCAN to HSE06. The formation energies above include that change, which is 0.15 eV for Ag on Se (2−, spin 1/2) and 0.60 eV for Y on Se (−)."]}, "run_times": {"this_property": ["Our DFT code, r²SCAN single point, 2 runs (12 atoms): 15 s (48 k-points) and 25 s (144 k-points) on 4 vCPUs (AMD EPYC).", "Our DFT code, r²SCAN single point with band energies (12 atoms, 48 k-points, bands at 52 k-points): 10 s on 16 vCPUs (AMD EPYC).", "Our DFT code, r²SCAN single point with band energies, 2 runs (12 atoms): 11 s (48 k-points, bands at 8 k-points) and 13 s (81 k-points, bands at 4 k-points) on 4 vCPUs (AMD EPYC).", "Our DFT code, HSE06 single point (12 atoms, 48 k-points): 1.8 min on 16 vCPUs (AMD EPYC).", "Our DFT code, r²SCAN DFPT Γ-point phonons, permittivity and Born charges with their ground state (12 atoms, 81 k-points, further k-points of its own for the field's response): 76 s on 16 vCPUs (AMD EPYC).", "pydefect, finite-size charge corrections, 167 runs: 1 to 3 s each on 4 vCPUs, summing to 6.0 min.", "Its runs, timed or not, include those on the perfect crystal, and any on an element, but not those behind its hull of competing phases."]}}